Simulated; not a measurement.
{"fragment": "CH3CH2C", "formula": "C3H5", "face": "TiN(100)", "about": "Part of a network of reactions for the thermal atomic layer deposition of TiN on itself. The slab was cut from the crystal at rev-vdW-DF2's lattice (a = 4.230 Å), and is 6.4 Å thick, with its lowest 50% of atoms held and N and Ti outermost. In rev-vdW-DF2 it had the lowest surface energy of 6 endings with the film's own formula, of 6 low-index faces that aren't polar, each in its smallest cell. In rev-vdW-DF2's tests of this slab with Cl, CO and an adatom, a finer k-mesh than the energies' moved an energy of adsorption by up to 0.03 eV (1.4%), a wider cell (where the site was the same) by 0.010 eV (0.5%), and more held layers by 0.12 eV (6.2%), where the percentages are of those energies' mean size. Its low work function can bring the program's warning of density in the vacuum, but 7.5 Å more vacuum moved the energies of NH₃, NH₂ and Br by under 0.001 eV (0.1% of their binding). Vibrations are taken on a rigid slab, so by the reduced mass the stretch of a bond to one of its N, other than H's, can be a quarter or more too low.", "method": "Plane-wave PAW DFT. rev-vdW-DF2 made the structures and vibrations, from starts that learned potentials proposed, and r²SCAN+rVV10, optB88-vdW and RPBE are single points on those structures. optB88-vdW is close kin to rev-vdW-DF2, so their agreement shows little, and RPBE has no dispersion, so it binds large fragments too weakly. A star marks what is adsorbed. Each fragment is alone in its cell on a clean face, where a film that grows is crowded and rough. Energies are electronic, with no zero-point energy unless they say so. The slab is Ti48N48, with its lowest 48 atoms held, in a cell of 1.07 nm² by 25 Å, with a dipole correction. Its k-mesh is 2×2 shifted for structures and 3×3 for energies, which are extrapolated from a Gaussian smearing of 0.2 eV. Each energy had a search for lower electronic states. rev-vdW-DF2's also tested for a magnet, and the other methods have spin only where it found one. Free molecules and solids were relaxed in rev-vdW-DF2 too, in cells and meshes of their own, and each method has one cutoff for them and the slab. Atoms count as bonded within 1.22 times the sum of their covalent radii plus 0.1 Å, and hollows of different stacking aren't told apart. Wavenumbers are with the slab held still, so by the reduced mass the stretch of a bond to one of its atoms is too low, by up to about half where that atom is much the lighter.", "search": "The learned potential PET-MAD relaxed 112 starts, which were made by docking it at random sites. It then tried 64 changes to the lowest. Another learned potential relaxed 144 more starts. DFT relaxed 3 of the proposed structures.", "known_errors": ["Against 9 binding energies of H, O and small molecules on Ru, Rh and Ir, derived from measurements, the mean absolute error was 0.33 eV (29% of the mean size) in rev-vdW-DF2, 0.49 (43%) in r²SCAN+rVV10, 0.33 (29%) in optB88-vdW and 0.29 (25%) in RPBE. In rev-vdW-DF2, all of them were too strong. RPBE's error is mostly that of NH₃ and two alkanes, which it binds too weakly or not at all. In rev-vdW-DF2, 7 differences between them of over 0.2 eV (0.61 on average) were 25% off, and 100% had the right sign. So rev-vdW-DF2 missed our pass mark (0.2 eV and 25%, with differences under 50% off and 85% right in sign). Trends between faces are barely tested. No measured case had a halogen, a precursor or a large ligand, or was on Mo or a compound.", "A random 75 early fragments were searched again, about three times as hard and from another seed. In rev-vdW-DF2 that found a state over 0.1 eV lower (3% of a mean formation energy) in 6 of them, by at most 0.8 eV. The larger ones among them had had about 50 to 65 starts on PET-MAD, where later ones have 112."], "first_starts_that_became_something_else_on_PET-MAD": {"CH3CHCH*": 4, "cyclo[CH2CH2CH]*": 1}, "formation_energy_eV": {"reaction": "3 CH4(g) → CH3CH2C* + 3.5 H2(g)", "rev-vdW-DF2": 3.44, "r²SCAN+rVV10": 3.67, "optB88-vdW": 3.4, "RPBE": 4.53, "range": "1.13 eV, 30% of their mean size (0.27 eV without RPBE)", "signs": "agree"}, "in_rev-vdW-DF2": {"bonded": "C to 1 N and 2 Ti", "bonds_to_the_slab_Å": {"C1–N(s)": [1.41], "C1–Ti(s)": [2.16, 2.17]}, "own_bonds_Å": {"C1–C2": 1.51, "C2–H3": 1.11, "C2–H4": 1.1, "C2–C5": 1.54, "C5–H6": 1.1, "C5–H7": 1.11, "C5–H8": 1.1}, "bader_charge_e": -0.26, "bader_charges_e": {"C1": -0.23, "C2": 0.06, "H3": -0.04, "H4": 0.0, "C5": 0.01, "H6": 0.01, "H7": -0.06, "H8": 0.0}, "work_function_eV": {"clean": 3.17, "with_it": 3.16}, "d_band_centre_of_the_bonded_atoms_when_clean_eV": 0.79, "largest_move_of_a_slab_atom_Å": 0.12, "wavenumbers_cm-1": "91 103 142 213 303 347 508 613 759 910 1016 1047 1107 1227 1269 1335 1411 1423 1466 2801 2851 2950 2964 3008", "poses_and_their_eV_above_it_on_the_structures_mesh": [["C to 1 N and 2 Ti", 0.0], ["C to 1 N and 2 Ti", 0.06]], "structure_Å": "C1 0.00 0.00 1.21; C2 -0.67 0.34 2.52; H3 -1.70 -0.07 2.56; H4 -0.12 -0.17 3.33; C5 -0.72 1.85 2.84; H6 0.28 2.30 2.77; H7 -1.41 2.39 2.16; H8 -1.12 2.03 3.85; Ti(s) 1.59 0.76 -0.04; Ti(s) -0.10 -1.76 -0.05; N(s) -0.61 0.39 0.00"}, "run_times": ["a search for a fragment's poses with the learned potential PET-MAD (104 atoms): 492 s on 16 vCPUs (AMD EPYC).", "relaxations with a learned potential, and not DFT (104 atoms): 22 s on one shared H100.", "rev-vdW-DF2 relaxation of a slab, 4 runs (96 to 104 atoms): 59 to 264 s each on 16 vCPUs (AMD EPYC, Intel Xeon).", "rev-vdW-DF2 single point on a slab, with a search for lower electronic states, 3 runs (96 to 104 atoms): 53 to 419 s each on 16 vCPUs (AMD EPYC, Intel Xeon).", "r²SCAN+rVV10 single point on a slab, with a search for lower electronic states, 2 runs (96 to 104 atoms): 141 to 352 s each on 16 vCPUs (AMD EPYC, Intel Xeon).", "optB88-vdW single point on a slab, with a search for lower electronic states, 2 runs (96 to 104 atoms): 53 to 173 s each on 16 vCPUs (AMD EPYC, Intel Xeon).", "RPBE single point on a slab, with a search for lower electronic states, 2 runs (96 to 104 atoms): 69 to 125 s each on 16 vCPUs (AMD EPYC, Intel Xeon).", "rev-vdW-DF2 force constants of an adsorbate by finite differences in the DFT code, 2 runs (104 atoms): 406 to 526 s each on 16 vCPUs (AMD EPYC)."]}